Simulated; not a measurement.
{"formula": "Sc8Ga2Sn", "space_group": "C2/m", "property": "orbital make-up of the electronic states", "method": {"name": "r²SCAN, with Löwdin's projections of the states", "program": "our DFT code", "known_error": "In our tests on 61 crystals, our DFT code and VASP agreed within 0.05 eV on a centre and 1 point on a share nine times in ten, but another choice of orbitals often changes a share by 10 to 60% of itself, and typically moves a centre by 0.1 eV, or by 0.3 for an early metal's d and 0.7 for a metal's p."}, "notes": ["Our DFT code projects the states on free atoms' orbitals, made orthogonal by Löwdin's method, and our own script averages over energy, so counts and shares are approximate.", "A shell's centre is the mean energy of the middle 80% of its filled states, over all its element's atoms, and its marks are the means around their 10% and 90% points. Its count includes its share of the bonds, so a formally empty shell has one too.", "Energies are from the Fermi level, and states are counted down to −17 eV. A shell may have gaps between its marks, so its centre is a mean and needn't be a level. Weight in a distant band can pull a mark far out, and the centre too.", "Densities of states are of both spins, and are converged to about 5%, except beside narrow peaks and in dips. Those at the Fermi level are averaged over about 0.1 eV, so beside a steep edge they take in its tail.", "The rest of the states lies in shells that aren't named, such as most elements' outer s, or in no orbital, as between the atoms. Most metals' empty p shells aren't projected on, so their neighbours' counts and shares take in part of that weight.", "The d shell of Sc is wide enough to take in part of the neighbours' states, so its weight in the filled states and at the Fermi level can be too high.", "These states are calculated without spin–orbit coupling, which would split Sn 5p."], "caution": "The crystal's structure or ground state is in some doubt; see the notes after the results.", "values": {"filled_shells": {"Sc 3d": {"electrons_per_atom": 1.9, "centre_eV": -1.17, "lower_mark_eV": -3.7, "upper_mark_eV": -0.2}, "Ga 4s": {"electrons_per_atom": 1.3, "centre_eV": -6.54, "lower_mark_eV": -7.2, "upper_mark_eV": -4.3}, "Ga 4p": {"electrons_per_atom": 2.9, "centre_eV": -2.0, "lower_mark_eV": -3.6, "upper_mark_eV": -0.7}, "Sn 5s": {"electrons_per_atom": 1.4, "centre_eV": -7.86, "lower_mark_eV": -8.3, "upper_mark_eV": -5.6}, "Sn 5p": {"electrons_per_atom": 3.4, "centre_eV": -2.59, "lower_mark_eV": -3.9, "upper_mark_eV": -1.2}}, "states_at_the_fermi_level_per_eV_per_atom": 0.86, "mean_states_per_eV_per_atom_in_ranges_from_the_fermi_level": {"−1.5 to 0 eV": 0.83, "−0.3 to 0 eV": 0.96, "0 to 0.3 eV": 0.8, "0 to 1.5 eV": 1.07}, "shares_at_the_fermi_level_percent": {"Sc 3d": 83, "Ga 4p": 6, "Sn 5p": 2, "the rest": 9}, "states_at_the_fermi_level_per_eV_per_atom_of_its_element": {"Sc 3d": 0.98, "Ga 4s": 0.014, "Ga 4p": 0.29, "Sn 5s": 0.01, "Sn 5p": 0.14}}, "structure": {"cell": {"a": 15.568, "b": 4.604, "c": 7.494, "beta": 116.24}, "sites": [["Sc", "4i", 0.1038, 0, 0.4613], ["Sc", "4i", 0.1807, 0, 0.9336], ["Sc", "4i", 0.3346, 0, 0.7621], ["Sc", "4i", 0.4634, 0, 0.2576], ["Ga", "4i", 0.2989, 0, 0.3425], ["Sn", "2a", 0, 0, 0]], "relaxed_in": "r²SCAN", "starting_structure": "a calculated one from the Alexandria database"}, "ground_state": {"method": "r²SCAN", "program": "our DFT code", "energy_above_hull_meV_per_atom": 61, "magnetic_order": "ferromagnetic", "kind_of_order_is_decided_in_this_method": false}, "notes_on_the_results": {"notes": ["Within 1.5 eV of the Fermi level the density of states, per eV and atom and averaged over about 0.1 eV, is highest (1.25) at +0.85 eV. Within 1.5 eV of the Fermi level it is lowest (0.58) at −0.90 eV.", "The remaining notes are on the crystal's structure and ground state.", "The magnetic order is undecided, since the lowest states are too close to rank with confidence. DFT often gives a metal weak moments that the real one lacks, so this one's may not be real."]}, "run_times": {"this_property": ["Our DFT code, r²SCAN single point with density of states (11 atoms, 384 k-points, 2,250-point k-mesh for the density of states, spin-polarised): 2.7 min on 16 vCPUs (AMD EPYC)."]}}